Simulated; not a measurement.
{"formula": "Zr2Ga", "space_group": "I4/mcm", "property": "relaxed structure and ground state", "method": {"name": "BLYP", "program": "dft", "in_general": "The crystal is relaxed with density functional theory in a plane-wave PAW code, using BLYP, a GGA functional, with spin. DFT starts from a learned potential's guess (PET-MAD or PET-OMat) where that lies near the starting structure, and from the starting structure too where the guess goes far. A few collinear magnetic orders are tried wherever a moment survives, and the relaxation keeps the starting symmetry unless such an order lowers it. All this is at 0 K, for perfectly ordered crystals, without zero-point energy, spin–orbit coupling, a Hubbard U or long-range dispersion forces."}, "structure": {"cell": {"a": 6.787, "c": 5.535}, "sites": [["Zr", "8h", 0.1534, 0.6534, 0], ["Ga", "4a", 0, 0, 0.25]], "relaxed_in": "BLYP", "starting_structure": "a measured one from the Crystallography Open Database", "before_relaxation": {"space_group": "I4/mcm", "cell": {"a": 6.708, "c": 5.437}, "sites": [["Zr", "8h", 0.1543, 0.6543, 0], ["Ga", "4a", 0, 0, 0.25]]}}, "values": {"volume_Å3_per_atom": 21.25, "density_g_per_cm3": 6.57, "formation_energy_eV_per_atom": -0.385, "band_gap_eV": 0.0, "magnetic_order": "none"}, "measured": ["Measured at an unlisted temperature: a = 6.708 Å and c = 5.437 Å (Havinga et al., Journal of the Less-Common Metals 27, 169, 1972; COD 1524521). The relaxed volume is 4.2% larger. In the measured cell, the relaxed fractional coordinates put every atom within 0.01 Å of its measured place."], "notes_on_the_results": {"notes": ["Relaxed Zr₂Ga: space group I4/mcm, 6 atoms in the primitive cell, 21.25 Å³ per atom, 6.57 g/cm³", "Neighbours: Zr has 4 Ga at 2.92 Å and 11 Zr (1 at 2.94 and 10 at 3.33 to 3.64 Å). Ga has 2 Ga at 2.77 Å and 8 Zr at 2.92 Å.", "Formation energy: −0.385 eV per atom, from hcp Zr (space group P6_3/mmc) and α-Ga (space group Cmce).", "Magnetism: no moments. No lower state came from starting with parallel or opposed spins.", "Band gap (BLYP): none, so it is a metal. The density of states at the Fermi level, averaged over about 0.1 eV, is 0.98 per eV per atom."]}, "run_times": {"this_calculation": ["BLYP single point, 16 runs: from 4 s (6 atoms, 96 k-points, spin-polarised) to 48 s (12 atoms, 128 k-points, spin-polarised, light settings) on 4 vCPUs, summing to 5.4 min.", "BLYP relaxation, 2 runs (6 atoms): 6 s (7×7×7 k-mesh, 6 steps) and 7 s (9×9×9 k-mesh, 4 steps) on 4 vCPUs (AMD EPYC).", "BLYP single point with band energies (6 atoms, 7×7×7 k-mesh, bands at 163 k-points): 6 s on 4 vCPUs (AMD EPYC).", "Together these used 23 vCPU-minutes."]}}